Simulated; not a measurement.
{"formula": "Au7Zn2Ga2", "space_group": "C2/m", "property": "electric field gradients and quadrupole couplings", "method": {"name": "r²SCAN", "program": "dft", "known_error": "These runs use's own PAW data, which differ from the ground state's."}, "notes": ["The gradients are for atoms at rest. Vzz is the tensor's principal value of largest size. A coupling is the size of eQVzz/h, for the isotope's tabulated quadrupole moment Q (Stone, IAEA, INDC(NDS)-0833, 2021). A site's number counts its element's sites in the structure's order.", "Spin–orbit coupling is left out, which can move the gradients at and beside Au. In our tests it moved some heavy elements' by next to nothing, and Bi's in Bi₂Se₃ by over half."], "caution": "Some of these results are doubtful; see the notes after them.", "structure": {"cell": {"a": 6.037, "b": 9.525, "c": 6.969, "beta": 101.57}, "sites": [["Au", "2a", 0, 0, 0], ["Au", "4i", 0.4412, 0, 0.2165], ["Au", "8j", 0.1878, 0.2539, 0.1946], ["Zn", "4h", 0, 0.3099, 0.5], ["Ga", "4i", 0.1174, 0, 0.6661]], "relaxed_in": "r²SCAN", "starting_structure": "a calculated one from the Alexandria database"}, "values": {"sites": {"Au1": {"Vzz_1e21_V_per_m2": 16.7, "asymmetry": 0.83, "Vzz_axis": "at 28° to its shortest bond (to Ga)", "isotope": "197Au", "quadrupole_coupling_size_MHz": 221, "highest_NQR_line_MHz": 123}, "Au2": {"Vzz_1e21_V_per_m2": 26.9, "asymmetry": 0.3, "Vzz_axis": "at 89° to its shortest bond (to Ga)", "isotope": "197Au", "quadrupole_coupling_size_MHz": 356, "highest_NQR_line_MHz": 181}, "Au3": {"Vzz_1e21_V_per_m2": -15.8, "asymmetry": 0.8, "Vzz_axis": "towards a neighbouring Au", "isotope": "197Au", "quadrupole_coupling_size_MHz": 209, "highest_NQR_line_MHz": 115}, "Zn": {"Vzz_1e21_V_per_m2": -7.04, "asymmetry": 0.33, "isotope": "67Zn", "quadrupole_coupling_size_MHz": 20.8, "highest_NQR_line_MHz": 6.1}, "Ga": {"Vzz_1e21_V_per_m2": -10.6, "asymmetry": 0.02, "isotope": "69Ga", "quadrupole_coupling_size_MHz": 44.0, "highest_NQR_line_MHz": 22.0}}}, "ground_state": {"method": "r²SCAN", "program": "dft", "energy_above_hull_meV_per_atom": 73, "magnetic_order": "none"}, "notes_on_the_results": {"notes": ["By Löwdin's projections in the DFT code, Au1's d orbitals hold 9.69 electrons, and dxy + dx²−y² − (dxz + dyz)/2 − dz² is +0.06, with z along the axis of Vzz; Au2's d orbitals hold 9.73 electrons, and dxy + dx²−y² − (dxz + dyz)/2 − dz² is −0.06, with z along the axis of Vzz; Au3's d orbitals hold 9.74 electrons, and dxy + dx²−y² − (dxz + dyz)/2 − dz² is +0.01, with z along the axis of Vzz. These counts move charge from anions to cations, so they compare only between sites with like neighbours, and to about 0.03 electron. A positive imbalance makes Vzz more positive, but uneven p orbitals, which aren't counted, often outweigh it.", "The gradient at Au1, Au2 and Au3 is less sure than the known error says. Those of linear gold(I) were 11 to 38% too small, and those of square-planar gold(III) up to 1.9 mm/s off, most of all where the measured one is near zero.", "At Zn and Ga, a coarser mesh of k-points may change the gradient by up to a quarter, or by 0.04 × 10²¹ V/m² where it is small.", "Where the asymmetry is near 1, Vzz's sign and axis say little."]}, "run_times": {"this_property": ["r²SCAN single point with electric field gradients (11 atoms, 960 k-points): 54 s on 16 vCPUs (Intel Xeon).", "r²SCAN single point with electric field gradients on a coarser k-mesh as a check (11 atoms, 486 k-points): 68 s on 4 vCPUs (Intel Xeon).", "r²SCAN single point (11 atoms, 486 k-points): 25 s on 16 vCPUs (Intel Xeon).", "Together these used 26 vCPU-minutes."]}}